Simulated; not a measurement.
{"formula": "Bi2SnSe4", "space_group": "R-3m", "property": "Seebeck coefficient against doping and temperature", "of": {"carriers": "electrons"}, "method": {"name": "Boltzmann equation at a constant relaxation time, on HSE06's bands with spin–orbit coupling, as our own script fitted them to its levels and r²SCAN's", "program": "The DFT code and BoltzTraP2 26.3.1", "known_error": "In our tests on five undoped semimetals at 300 K, it had the wrong sign in two, and missed the measured coefficients by 8 to 79 μV/K, while it gave another, Fe₂VAl, a false gap of about 1 eV. In later tests with the DFT code on ScAs and WSi₂, whose bands overlap by over 1 eV, it had the right signs, and missed their small coefficients by up to 7 μV/K. In our tests on 16 doped crystals with gaps under 1 eV in r²SCAN, it missed 66 measured coefficients by 20 μV/K in the median, and nine in ten by under 70. Our checks add no k-points between the lines that a note describes, so a value can occasionally be off by several times what they show, above all where many bands cross near an edge, as in a supercell."}, "notes": ["Each mass is that of one parabolic band with as many electrons and the same conductivity or Seebeck coefficient. Those are of the electrons alone, and count the undoped crystal's own among them.", "The values without an axis are for grains of all orientations side by side.", "While one sign of carrier conducts, the coefficient depends on how the relaxation time changes with energy, and not on its length. The second set of values has scattering in proportion to the density of states, which in doped crystals missed measurements by more, nearly always falling short, and sometimes had the wrong sign.", "Doping only moves the Fermi level in the static crystal's bands, which is crude at 10²¹ per cm³. Phonon drag and polarons are left out, and whether the crystal can be so doped or so heated isn't calculated.", "The remaining notes are on the crystal's structure and ground state.", "The ground state's two gaps alone don't show whether spin–orbit coupling has inverted the bands.", "Without spin–orbit coupling, the gap in r²SCAN+rVV10 of a compound of Pb, Bi or Po can be far wider than the real one, as it is in PbTe and Bi₂Te₃.", "With spin–orbit coupling a gap in r²SCAN+rVV10 is usually too narrow, unless the bands are inverted, so it needn't be nearer the real one than the gap without."], "caution": "Some of these results are doubtful; see the notes after them.", "values": {"net_doping_per_cm3": [1e+18, 1e+19, 1e+20, 1e+21], "seebeck_coefficient_microvolt_per_K": {"300 K": [-245, -103, -39, null], "600 K": [-34, -154, -78, null], "900 K": [22, -37, -111, null]}, "seebeck_coefficient_with_scattering_by_density_of_states_microvolt_per_K": {"300 K": [-178, -39, 7, null], "600 K": [-159, -92, 0, null], "900 K": [-106, -93, -22, null]}, "seebeck_coefficient_by_axis_microvolt_per_K": {"a": {"300 K": [-248, -106, -42, null], "600 K": [-91, -168, -82, null], "900 K": [-37, -84, -115, null]}, "c": {"300 K": [-224, -84, 31, null], "600 K": [222, -44, -3, null], "900 K": [296, 242, -30, null]}}, "conductivity_over_relaxation_time_1e18_per_ohm_m_s": {"300 K": [0.18, 1.5, 7.2, null], "600 K": [0.63, 1.3, 6.7, null], "900 K": [2.2, 2.3, 6.3, null]}, "conductivity_over_relaxation_time_by_axis_1e18_per_ohm_m_s": {"a": {"300 K": [0.24, 1.9, 10, null], "600 K": [0.78, 1.7, 9.6, null], "900 K": [2.7, 3.0, 8.9, null]}, "c": {"300 K": [0.077, 0.53, 0.93, null], "600 K": [0.34, 0.43, 0.93, null], "900 K": [1.2, 1.0, 0.98, null]}}, "undoped_seebeck_coefficient_microvolt_per_K": {"300 K": -68, "600 K": 9, "900 K": 29}, "undoped_seebeck_coefficient_with_scattering_by_density_of_states_microvolt_per_K": {"300 K": -334, "600 K": -167, "900 K": -108}, "undoped_seebeck_coefficient_by_axis_microvolt_per_K": {"a": {"300 K": -148, "600 K": -55, "900 K": -31}, "c": {"300 K": 222, "600 K": 269, "900 K": 301}}, "undoped_conductivity_over_relaxation_time_1e18_per_ohm_m_s": {"300 K": 0.023, "600 K": 0.6, "900 K": 2.2}, "undoped_conductivity_over_relaxation_time_by_axis_1e18_per_ohm_m_s": {"a": {"300 K": 0.028, "600 K": 0.72, "900 K": 2.6}, "c": {"300 K": 0.015, "600 K": 0.36, "900 K": 1.2}}, "undoped_carriers_of_each_sign_per_cm3": {"300 K": 8.4e+16, "600 K": 3.1e+18, "900 K": 1.6e+19}, "fermi_level_above_the_conduction_band_bottom_eV": {"300 K": [0.0, 0.09, 0.28, null], "600 K": [-0.01, 0.06, 0.26, null], "900 K": [0.03, 0.06, 0.23, null]}, "conductivity_mass_in_electron_masses": {"300 K": [0.15, 0.19, 0.39, null], "600 K": [0.22, 0.24, 0.42, null], "900 K": [0.32, 0.33, 0.46, null]}, "seebeck_mass_in_electron_masses": {"300 K": [0.15, 0.17, 0.28, null], "600 K": [0.19, 0.2, 0.29, null], "900 K": [0.25, 0.25, 0.32, null]}, "highest_power_factor_over_relaxation_time_1e10_W_per_m_K2_s": {"300 K": 1.6, "600 K": 4.5, "900 K": 12}, "doping_at_that_power_factor_per_cm3": {"300 K": 7e+18, "600 K": 4e+19, "900 K": 4e+20}, "seebeck_coefficient_at_that_power_factor_microvolt_per_K": {"300 K": -118, "600 K": -112, "900 K": -80}, "with_a_coefficient_of_at_least_100_microvolt_per_K": {"highest_power_factor_over_relaxation_time_1e10_W_per_m_K2_s": {"900 K": 8.2}, "doping_at_that_power_factor_per_cm3": {"900 K": 1e+20}, "seebeck_coefficient_at_that_power_factor_microvolt_per_K": {"900 K": -100}}, "gap_of_these_bands_eV": 0.2}, "structure": {"cell": {"a": 4.168, "c": 39.7}, "sites": [["Bi", "6c", 0, 0, 0.4265], ["Sn", "3a", 0, 0, 0], ["Se", "6c", 0, 0, 0.1318], ["Se", "6c", 0, 0, 0.2892]], "relaxed_in": "r²SCAN+rVV10", "starting_structure": "a calculated one, made by putting other elements into a structure from the Materials Project or the Crystallography Open Database and relaxing it with the learned potential PET-OMat"}, "ground_state": {"method": "r²SCAN+rVV10", "program": "dft", "energy_above_hull_meV_per_atom": 10, "magnetic_order": "none"}, "notes_on_the_results": {"notes": ["The bands are r²SCAN's, corrected by a fit to HSE06's own levels at 44 k-points. Near the edges the fit misses a point that is left out of it by about 3 meV, on average.", "The bands have a gap of 0.20 eV, against a gap of 0.10 eV in r²SCAN with spin–orbit coupling. HSE06 was made self-consistent on a thin k-mesh, which can widen a narrow gap by about 0.05 eV.", "The sums count the calculated bands' states within 1.2 eV of the band edges, with BoltzTraP2's limit on the Fermi function's argument (fd._FD_XMAX) set to 60. For the second set, our script finds the mean squared velocity at each energy in bins of 0.005 meV, on up to eight randomly shifted k-meshes.", "BoltzTraP2 interpolated the bands from 2,971 k-points that symmetry leaves distinct, and misses further points near the edges by about 1 meV. The crystal's lattice planes lie up to 13.2 Å apart, so each k-point near a band edge was put on a line of 16 across the zone, at right angles to those planes. As a check, the sums were repeated with lines of half as many, and with a Fourier series that is smoother from one line to the next, and on a coarser mesh of the interpolated bands, each time with other random shifts. That changes the given tables of Seebeck coefficients and conductivities by 1% or less, with a coefficient's size taken as at least 86 μV/K and at most 500.", "The undoped crystal's own electrons and holes change the coefficient by 10 μV/K or more up to 10¹⁹ per cm³ at 600 K and up to 10¹⁹ at 900 K, and the second set's often at heavier doping and lower temperature too. Those values, of which some even have their sign reversed, hang on the gap, and on giving electrons and holes the same relaxation time.", "The undoped values hang on the gap, and the coefficient above all on the assumption that electrons and holes have the same relaxation time. At 600 and 900 K the two sets disagree even in its sign, so the bands alone don't settle it. At 300 K they hold only for a perfect crystal, since a real one's defects can outnumber so few carriers.", "A null Seebeck coefficient at one doping is where the Fermi level would lie over 0.5 eV beyond the gap, which wasn't calculated.", "The highest power factor is sought among the dopings of 10¹⁷ to 10²¹ per cm³ that give the coefficient the carriers' own sign, and leave the Fermi level within 0.5 eV of the gap. At 900 K it is still rising at one of those limits. At 900 K its coefficient is under 100 μV/K in size, so the carriers' own conduction of heat would leave a poor thermoelectric."]}, "run_times": {"this_property": ["r²SCAN single point, 2 runs (7 atoms): 8 s (64 k-points) and 8 s (196 k-points) on 4 vCPUs (AMD EPYC).", "r²SCAN single point with band energies, 3 runs (7 atoms, 128 k-points): from 11 s (bands at 7 k-points) to 21 s (bands at 89 k-points) on 4 vCPUs (AMD EPYC), summing to 45 s.", "r²SCAN+SOC single point with band energies, 6 runs (7 atoms, 98 k-points): from 8 s (bands at 24 k-points) to 24 s (bands at 131 k-points) on 16 vCPUs (AMD EPYC), summing to 99 s.", "r²SCAN+SOC single point with band energies, 3 runs (7 atoms, 98 k-points): from 18 s (bands at 4 k-points) to 24 s (bands at 8 k-points) on 4 vCPUs (AMD EPYC), summing to 62 s.", "Gaussian-process model of a hybrid's correction to the bands, 3 runs: 2 s each on 4 vCPUs (AMD EPYC), summing to 6 s.", "HSE06+SOC single point with band energies, 2 runs (7 atoms, 16 k-points, light settings): 2.4 min (bands at 22 k-points) and 2.4 min (bands at 18 k-points) on 16 vCPUs (AMD EPYC).", "r²SCAN+SOC single point with band energies, 20 runs (7 atoms, 98 k-points): from 18 s (bands at 128 k-points) to 55 s (bands at 129 k-points) on 16 vCPUs (Intel Xeon), summing to 12 min.", "BoltzTraP2, band interpolation and Boltzmann transport, 4 runs (7 atoms, 5 bands): from 44 s (1,495 irreducible k-points) to 2.3 min (2,971 irreducible k-points) on 4 vCPUs (AMD EPYC), summing to 6.3 min.", "Together these used 5.6 vCPU-hours."]}}